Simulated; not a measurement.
{"material": "amorphous Hf₈₂Al₁₈ oxide", "family": "amorphous high-κ oxides", "design": {"base": "Hf", "second": "Al", "second_percent": 18, "third": null, "third_percent": 0, "fourth": null, "fourth_percent": 0, "nitrogen": 0}, "nominal_atomic_percent": {"Al": 6.19, "Hf": 28.18, "O": 65.64}, "method": "One cell of this glass, which learned potentials quenched from the melt and DFT then relaxed. One cell's values scatter about the glass's. Springs kept the hot anions from pairing. So fast a quench leaves more disorder than a real glass has, and the composition may really crystallise or unmix. VASP then calculated the cells in r²SCAN+rVV10 at one k-point, without spin. A cell counts as relaxed if no force is over 0.15 eV/Å. A learned potential proposes how the ions follow a strain or a field, and directions in which it slides are pinned. That can leave one cell's modulus a fifth too high. The moduli are Voigt's averages, an upper bound. Neighbours are counted within 1.32 times the cation's usual distance to its three nearest anions, and their means are over the cations. The mean bond length averages each kind of bond's median. The formation energy is from the elements' crystals and molecules, whose runs had their own cutoff and k-meshes, with no correction. The electrons' responses are plain r²SCAN's. The spectrum is of independent electrons on a finer mesh, with the empty bands raised by HSE06's shift. Tauc's line is fitted where α is 30,000 to 200,000 per cm, and no gap is given where it ends well below the cells' lowest transitions. The index is at 633 nm, from ε∞ in a finite field, with that spectrum's dispersion.", "check_against_measurements": {"summary": "Against measurements on dense films and bulk glasses of oxides and oxynitrides, this method's mean error, and its root-mean-square error in a change, were: density 1% low and 5% (45 cases); Young's modulus 18% low and 21% (29 cases); index 1% high and 3% (34 cases); dielectric constant κ 3% low and 37% (76 cases); Tauc gap 13% low and 23% (31 cases, and 1 with no value). Over amorphous materials of all sorts, they were 1% high and 2% for 50 bond lengths, and 1% high and 13% for 53 coordination numbers. No formation energy or thermal conductivity was compared.", "properties": {"density": {"bar": "met", "least_change_taken_as_resolved": "12%"}, "Young's modulus": {"bar": "missed, with an error in a change of 21% (23% among films), against a bar of 11% and 64% for predicting no change", "least_change_taken_as_resolved": "26%"}, "refractive index": {"bar": "missed, with an error in a change of 4.1% among films, against a bar of 3.5% and 19% for predicting no change", "least_change_taken_as_resolved": "7%"}, "dielectric constant κ": {"bar": "missed, with an error in a change of 37% (45% among films), against a bar of 15% and 90% for predicting no change", "least_change_taken_as_resolved": "57%"}, "Tauc gap": {"bar": "missed, with an error in a change of 23%, against a bar of 9% and 39% for predicting no change", "least_change_taken_as_resolved": "26%"}, "mean bond length": {"bar": "missed, with an error in a change of 2.7% among films, against a bar of 2% and 22% for predicting no change", "least_change_taken_as_resolved": "4%"}, "mean coordination number": {"bar": "missed, with an error in a change of 13% (15% among films), against a bar of 10% and 69% for predicting no change", "least_change_taken_as_resolved": "17%"}}}, "atoms_in_the_cell": {"Al": 6, "Hf": 28, "O": 65}, "density_g_per_cm3": 8.753, "youngs_modulus_gpa": 156.756, "mean_coordination": 6.206, "mean_bond_length_angstrom": 2.075, "formation_energy_ev_per_atom": -3.656, "static_dielectric_constant": 17.27, "refractive_index": 2.044, "tauc_gap_ev": 5.638, "bulk_modulus_gpa": 116.904, "shear_modulus_gpa": 61.4, "electronic_dielectric_constant": 4.066, "hse06_gap_between_levels_at_gamma_ev": 5.598, "failures": [], "structure_from_the_learned_potential": {"cubic_cell_side_angstrom": 10.576, "positions_angstrom": {"Al": [[7.829, 2.779, 1.586], [4.497, 8.988, 3.747], [9.079, 6.263, 6.257], [4.111, 6.135, 2.583], [3.133, 2.165, 1.227], [2.638, 0.489, 4.023]], "Hf": [[2.331, 10.306, 9.299], [6.533, 4.191, 3.947], [2.544, 4.928, 0.091], [2.533, 8.342, 6.592], [6.182, 0.788, 4.045], [8.009, 9.914, 6.254], [0.756, 5.823, 3.903], [0.543, 2.505, 10.056], [4.442, 1.109, 6.601], [8.09, 7.956, 3.458], [9.604, 9.532, 0.84], [5.681, 10.058, 0.513], [8.818, 2.828, 6.369], [4.474, 7.354, 9.542], [8.81, 5.643, 1.092], [7.722, 7.593, 8.683], [0.559, 7.676, 8.962], [0.549, 8.984, 4.078], [8.166, 4.167, 8.933], [8.061, 0.791, 9.159], [0.672, 0.611, 6.628], [2.227, 8.104, 1.325], [5.953, 7.087, 5.621], [3.336, 3.37, 4.469], [1.196, 4.666, 7.209], [5.411, 2.494, 9.819], [4.788, 4.684, 7.561], [9.715, 1.214, 3.678]], "O": [[1.892, 9.917, 5.424], [9.561, 4.052, 10.485], [5.633, 6.82, 7.777], [8.049, 0.988, 4.865], [7.455, 4.507, 1.983], [6.612, 2.26, 2.756], [0.403, 8.344, 2.141], [6.073, 4.309, 9.052], [7.532, 2.438, 7.945], [0.917, 9.368, 7.808], [2.9, 8.192, 8.672], [7.851, 5.959, 9.854], [4.328, 0.029, 4.606], [5.046, 7.328, 3.426], [8.287, 7.582, 1.571], [10.059, 3.467, 7.925], [9.116, 9.839, 2.94], [4.529, 4.553, 3.183], [4.28, 8.204, 5.637], [7.399, 2.528, 10.471], [4.015, 6.522, 0.81], [10.428, 5.179, 5.733], [4.04, 3.543, 0.367], [10.198, 5.507, 2.393], [1.368, 6.632, 10.529], [3.458, 10.31, 7.574], [7.272, 6.22, 4.209], [5.32, 2.526, 4.98], [9.374, 2.169, 2.056], [1.59, 4.057, 9.121], [8.22, 3.543, 4.623], [9.359, 8.227, 9.91], [7.783, 7.644, 6.511], [9.625, 6.816, 7.897], [3.76, 9.15, 0.188], [1.602, 7.456, 4.955], [7.735, 10.283, 0.467], [2.855, 9.233, 2.995], [1.059, 9.216, 10.485], [6.225, 0.327, 6.331], [5.478, 5.127, 5.673], [4.485, 2.621, 7.962], [2.103, 1.17, 0.144], [1.327, 1.348, 8.371], [9.854, 0.797, 10.217], [3.167, 1.904, 2.988], [4.656, 1.222, 0.731], [5.97, 0.581, 9.298], [9.929, 9.861, 5.475], [6.183, 8.281, 9.982], [3.668, 5.542, 8.977], [1.605, 3.397, 1.021], [8.083, 4.889, 6.991], [9.669, 7.364, 4.521], [1.637, 4.118, 4.033], [3.002, 4.298, 6.42], [6.836, 9.039, 4.655], [1.549, 6.587, 7.441], [2.668, 1.69, 5.557], [10.5, 2.085, 5.404], [2.35, 6.379, 2.575], [0.927, 0.392, 3.388], [9.255, 0.826, 7.328], [7.827, 9.566, 8.226], [5.662, 9.922, 2.563]]}}, "structure_relaxed_by_dft": {"cubic_cell_side_angstrom": 10.556, "positions_angstrom": {"Al": [[7.821, 2.776, 1.579], [4.505, 8.963, 3.759], [9.05, 6.252, 6.221], [4.12, 6.115, 2.57], [3.137, 2.166, 1.234], [2.638, 0.479, 4.01]], "Hf": [[2.323, 10.294, 9.292], [6.532, 4.187, 3.933], [2.535, 4.923, 0.1], [2.514, 8.326, 6.575], [6.176, 0.779, 4.04], [8.006, 9.897, 6.249], [0.757, 5.81, 3.895], [0.54, 2.497, 10.078], [4.442, 1.102, 6.595], [8.055, 7.953, 3.444], [9.588, 9.509, 0.839], [5.675, 10.032, 0.504], [8.785, 2.817, 6.339], [4.458, 7.342, 9.508], [8.789, 5.647, 1.069], [7.71, 7.584, 8.667], [0.565, 7.657, 8.942], [0.534, 8.972, 4.068], [8.151, 4.165, 8.898], [8.052, 0.792, 9.14], [0.683, 0.622, 6.624], [2.232, 8.096, 1.326], [5.932, 7.063, 5.616], [3.339, 3.365, 4.473], [1.175, 4.642, 7.201], [5.402, 2.491, 9.797], [4.77, 4.671, 7.548], [9.702, 1.236, 3.674]], "O": [[1.886, 9.899, 5.406], [9.537, 4.049, 10.463], [5.6, 6.805, 7.745], [8.042, 0.99, 4.863], [7.445, 4.503, 1.978], [6.608, 2.241, 2.743], [0.403, 8.332, 2.133], [6.059, 4.304, 9.028], [7.501, 2.434, 7.928], [0.909, 9.356, 7.785], [2.863, 8.171, 8.66], [7.816, 5.945, 9.822], [4.329, 0.027, 4.612], [5.054, 7.3, 3.43], [8.245, 7.575, 1.561], [10.018, 3.471, 7.901], [9.096, 9.813, 2.946], [4.528, 4.532, 3.171], [4.262, 8.193, 5.617], [7.39, 2.523, 10.444], [4.014, 6.525, 0.807], [10.401, 5.165, 5.716], [4.041, 3.542, 0.372], [10.172, 5.529, 2.38], [1.364, 6.624, 10.521], [3.438, 10.282, 7.56], [7.28, 6.199, 4.23], [5.319, 2.514, 4.981], [9.371, 2.152, 2.019], [1.557, 4.059, 9.125], [8.233, 3.509, 4.566], [9.345, 8.189, 9.898], [7.764, 7.639, 6.503], [9.604, 6.779, 7.877], [3.753, 9.136, 0.171], [1.595, 7.438, 4.936], [7.725, 10.269, 0.468], [2.864, 9.217, 2.995], [1.055, 9.197, 10.463], [6.227, 0.319, 6.331], [5.442, 5.103, 5.645], [4.469, 2.614, 7.949], [2.092, 1.161, 0.173], [1.323, 1.366, 8.371], [9.846, 0.779, 10.183], [3.182, 1.894, 2.994], [4.642, 1.211, 0.726], [5.957, 0.576, 9.277], [9.915, 9.872, 5.46], [6.171, 8.266, 9.952], [3.652, 5.531, 8.961], [1.612, 3.394, 1.047], [8.044, 4.875, 6.943], [9.642, 7.361, 4.517], [1.635, 4.101, 4.029], [2.985, 4.269, 6.417], [6.807, 9.029, 4.647], [1.547, 6.565, 7.419], [2.664, 1.676, 5.555], [10.488, 2.094, 5.4], [2.358, 6.357, 2.568], [0.928, 0.396, 3.371], [9.238, 0.835, 7.314], [7.835, 9.547, 8.22], [5.658, 9.889, 2.555]]}}, "run_times": ["melt and quench on the learned potential PET-MAD-S 1.6, 3 runs (99 atoms): 6,828 to 7,754 s each on 4 vCPUs (AMD EPYC).", "r²SCAN+rVV10 relaxation in VASP, 6 runs (99 atoms): 297 to 427 s each on 16 vCPUs (AMD EPYC, Intel Xeon).", "r²SCAN response to a field in VASP, 4 runs (99 atoms): 801 to 1,621 s each on 16 vCPUs (AMD EPYC, Intel Xeon).", "r²SCAN+rVV10 force constants in VASP, 4 runs (99 atoms): 491 to 1,129 s each on 16 vCPUs (AMD EPYC, Intel Xeon).", "r²SCAN+rVV10 elastic constants in VASP, 6 runs (99 atoms): 698 to 1,763 s each on 16 vCPUs (AMD EPYC, Intel Xeon).", "HSE06 levels in VASP, 4 runs (99 atoms): 146 to 291 s each on 16 vCPUs (AMD EPYC, Intel Xeon).", "r²SCAN optical spectrum in VASP, 4 runs (99 atoms): 432 to 995 s each on 16 vCPUs (AMD EPYC, Intel Xeon).", "melt and quench on the learned potential PET-MAD-S 1.6 (with VASP's single points, to correct its pressure), 3 runs (99 atoms): 4,969 to 6,350 s each on 4 vCPUs (AMD EPYC)."]}